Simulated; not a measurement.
{"formula": "KSbOSe", "space_group": "Cc", "property": "spin–orbit splittings at the band edges", "method": {"name": "r²SCAN with spin–orbit coupling", "program": "dft", "known_error": "In our tests on 11 semiconductors with no atom heavier than tellurium, r²SCAN's split-off energies were typically 5% under the measured ones (in Carrier and Wei, arXiv:cond-mat/0403409), while its gaps are usually too narrow, and its spin splittings have had only one test against measurement (Sakano et al., arXiv:1205.3005)."}, "notes": ["The bands, and so the gap, were made self-consistent with spin–orbit coupling, with no atom moved.", "Coordinates of k are in the reciprocal axes of the conventional cell.", "The remaining notes are on the crystal's structure and ground state.", "The gap in r²SCAN+rVV10 is typically 20 to 30% too narrow, by our tests.", "With spin–orbit coupling a gap in r²SCAN+rVV10 is usually too narrow, so it needn't be nearer the real one than the gap without."], "structure": {"cell": {"a": 7.282, "b": 10.711, "c": 5.823, "beta": 114.36}, "sites": [["K", "4a", 0, 0.126, 0], ["Sb", "4a", 0.0434, 0.43, 0.7357], ["O", "4a", 0.2236, 0.4958, 0.0899], ["Se", "4a", 0.307, 0.1206, 0.6463]], "relaxed_in": "r²SCAN+rVV10", "starting_structure": "a calculated one from the Open Quantum Materials Database"}, "values": {"r²SCAN_gap_without_the_coupling_eV": 1.94, "r²SCAN_gap_with_the_coupling_eV": 1.84, "valence_top_at": "near k = (0.58, 0, −0.37)", "conduction_bottom_at": "zone-boundary point k = (0, 1, 0)", "valence_spin_splitting_meV": 140, "conduction_spin_splitting_meV": 0, "conduction_spin_splitting_coefficient_α_eV_Å": 0.19}, "ground_state": {"method": "r²SCAN+rVV10", "program": "dft", "energy_above_hull_meV_per_atom": 41, "magnetic_order": "none"}, "notes_on_the_results": {"notes": ["Without the coupling, neither edge is a threefold level that lies clear of the other bands, so no split-off energy is given.", "Spins at the valence edge: the band's two branches lie 144 meV apart, with their spins along [0 1 0]. The edge is a valley away from the k-points at which time reversal makes them meet, so it has no linear coefficient. Of such points the band comes nearest to the edge at the zone-boundary point k = (0, 1, 0), 196 meV lower, near which its branches part by 2αk, with α of 0.30 eV Å along [0 1 0], 0.05 roughly along [1 0 3], and next to nothing at right angles to both.", "Spins at the conduction edge: the band's two branches lie within 1 meV of each other. Near the zone-boundary point k = (0, 1, 0) they part by 2αk, with a linear coefficient α of 0.19 eV Å along [0 0 1], 0.08 along [0 1 0], and next to nothing at right angles to both. The spins turn the opposite way to k as k goes round the point, in Dresselhaus's pattern. Their component along any one axis makes up at most 82% of their squared length, with each direction of k weighted by its splitting squared. Rashba's pattern makes up 11% of the spins' squared length, with the same weights."]}, "run_times": {"this_property": ["r²SCAN single point, 2 runs (8 atoms): 11 s (63 k-points) and 28 s (200 k-points) on 4 vCPUs (Intel Xeon).", "r²SCAN single point with band energies, 2 runs (8 atoms, 63 k-points): 19 s (bands at 30 k-points) and 31 s (bands at 98 k-points) on 4 vCPUs (Intel Xeon).", "r²SCAN+SOC single point with band energies (8 atoms, 63 k-points, with a search for the band edges over many further k-points): 34 s on 16 vCPUs (Intel Xeon).", "Together these used 15 vCPU-minutes."]}}